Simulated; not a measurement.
{"formula": "KNi(CO3)2", "space_group": "R-3", "property": "plasma frequency and Fermi velocity", "method": {"name": "r²SCAN+U (U = 2.4 eV on Ni)", "program": "The DFT code and BoltzTraP2 26.3.1", "known_error": "In our tests on 28 metals, its plasma frequencies missed the measured ones by 13% in the median and were mostly too high, most of all in the magnets Fe and FeSn, at 1.7 and 2.6 times the measured."}, "notes": ["BoltzTraP2 interpolated the bands from 892 irreducible k-points. The sums over the Fermi surface are at 300 K, without spin–orbit coupling. The plasma frequency is Drude's, unscreened. All electrons are taken to have one mean free path λ, which isn't calculated. Correlations that make electrons heavier are left out.", "These figures depend on the U, and this method can leave a real Mott insulator metallic.", "These are the figures of the magnetic order that is given, and can change much with that order.", "The remaining notes are on the crystal's structure and ground state.", "r²SCAN+U can choose the wrong magnetic order, or give one to a crystal that really has none."], "caution": "Some of these results are doubtful; see the notes after them.", "structure": {"cell": {"a": 4.774, "c": 18.538}, "sites": [["K", "3a", 0, 0, 0], ["Ni", "3b", 0, 0, 0.5], ["C", "6c", 0, 0, 0.2276], ["O", "18f", 0.0363, 0.284, 0.2294]], "relaxed_in": "r²SCAN+U (U = 2.4 eV on Ni)", "starting_structure": "a calculated one from the Alexandria database"}, "values": {"plasma_frequency_eV": 1.37, "rms_fermi_velocity_1e5_m_per_s": 2.16, "resistivity_times_mean_free_path_1e-16_ohm_m2": 56.5, "lowest_plasma_frequency_eV": 0.1, "highest_plasma_frequency_eV": 1.68, "resistivity_times_mean_free_path_along_best_axis_1e-16_ohm_m2": 37.8, "resistivity_times_mean_free_path_along_worst_axis_1e-16_ohm_m2": null, "spin_polarisation_of_current_percent": 100}, "ground_state": {"method": "r²SCAN+U", "program": "dft", "energy_above_hull_meV_per_atom": 54, "magnetic_order": "ferromagnetic", "kind_of_order_is_decided_in_this_method": false}, "notes_on_the_results": {"notes": ["The plasma frequency is 1.68 eV in the ab plane and 0.10 along c, with a root mean square of 1.37.", "The resistivity times λ is 37.8 × 10⁻¹⁶ Ω m² in the ab plane and 10000 along c, with a harmonic mean of 56.5. A product of over 999 isn't given as a value, since it is only rough, and the k-mesh's noise can make it far too low.", "The mean plasma frequency is 1.37 eV for the majority spin and 0.00 eV for the minority spin, which add in squares. In these sums the two spins have 0.19 and 0.00 states per eV and atom. With one relaxation time, the current's spin polarisation is 100%, in favour of the majority spin.", "A plasma frequency under 0.2 eV may be mostly the k-mesh's noise.", "The remaining notes are on the crystal's structure and ground state.", "The magnetic order is undecided, since the lowest states are too close to rank with confidence.", "The crystal comes out as a metal with its U, which suits insulators: a U favours moments, and an order of charges or orbitals that would open a gap can be missed."]}, "run_times": {"this_property": ["r²SCAN+U single point with band energies, 5 runs (10 atoms, 864 k-points, spin-polarised): from 10 s (bands at 114 k-points) to 82 s (bands at 892 k-points) on 16 vCPUs, summing to 3.2 min.", "BoltzTraP2, band interpolation and Boltzmann transport, 3 runs (10 atoms, 3 bands): from 3 s (114 irreducible k-points) to 4 s (892 irreducible k-points) on 4 vCPUs (Intel Xeon), summing to 10 s.", "Together these used 52 vCPU-minutes."]}}